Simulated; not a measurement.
{"material": "amorphous SiO₂/largely crystalline HfO₂ with an oxide layer of 75% Ac and 25% Lu", "family": "dipole layers between amorphous silica and largely crystalline hafnia", "design": {"dopant": "Ac", "codopant": "Lu", "share": 25}, "added_cations_1e14_per_cm2": {"Ac": 5.44, "Lu": 1.81}, "method": "Learned potentials made this structure. NEP89 quenched the two films, and PET-MAD relaxed them, and then, with every mass set to 25 u, melted the middle of the stack at 5000 K, held it at 3200 K for 4.5 ps, cooled it to 1400 K in 9 ps and then to 100 K, and relaxed it. r²SCAN at 500 eV (PAW, Γ point, dipole correction) then relaxed it for up to 12 steps, towards 0.12 eV/Å. Atoms tagged 0 stayed where the potentials put them, and those tagged 2 moved as one body. The undoped stacks' and crystalline oxides' values were calculated beforehand in the DFT code, with the same PAW files. A threshold shift is the vacuum step of a blank, which is the same stack with a layer of HfO₂, less this stack's.", "check_against_measurements": "This method missed its check: for six elements, differences between mean shifts were 0.32 V off, where 0.25 was allowed and predicting no change gives 0.44. That supports a large change's direction, and not its size. The other quantities are unchecked. No measured shift was compared for Ac. No measured shift was compared for Lu.", "limits": "There is no silicon channel, gate metal or fixed charge, and the layer was put at the interface by hand. The potentials have no explicit long-range electrostatics. PET-MAD's energies favour large dipoles more than r²SCAN's do, so it probably exaggerates differences between layers. The slab's free faces can set its gap. The melt's height is fixed by an assumed volume for each oxide, which the added thickness mostly repeats.", "note": "This is one small glass. Its step scatters from glass to glass by 0.6 to 1.2 V, depending on the layer, so only the mean of many is a prediction. A state's shares are as the DFT code divides it among the atoms, and another division would give other shares.", "zero_of_the_shifts": "The blank only adds HfO₂ to HfO₂, which should shift nothing, yet its vacuum step lies 0.26 ± 0.05 V from that of the stack with no layer, for an unknown cause. So the zero of these shifts is unsure by about that much, and those from the blank were mostly more negative than the measured ones.", "threshold_shift_of_all_cells_V": {"mean": -0.499, "standard_error": 0.071, "cells": 128, "mean_from_the_stack_with_no_layer": -0.234}, "r2SCAN": {"vacuum_step_hafnia_less_silica_eV": 0.666, "slab_gap_eV": 3.531, "highest_filled_state_shares": {"Si": 0.03, "O": 0.92, "Hf": 0.0, "Lu": 0.03, "Ac": 0.03}, "lowest_empty_state_shares": {"Si": 0.19, "O": 0.73, "Hf": 0.0, "Lu": 0.0, "Ac": 0.08}, "threshold_shift_V": -2.971, "largest_force_left_eV_per_angstrom": 0.125, "dopants": {"Ac": {"effective_coordination_number": 5.01, "oxygen_bond_angstrom": 2.48, "share_of_its_oxygens_on_Si": 0.65, "share_of_its_oxygens_on_Hf": 0.3}, "Lu": {"effective_coordination_number": 5.09, "oxygen_bond_angstrom": 2.224, "share_of_its_oxygens_on_Si": 0.27, "share_of_its_oxygens_on_Hf": 0.64}}, "Si_O_Si_bridges": 41, "oxygens_on_one_Si": 14, "O_O_bonds": 0}, "structure_from_the_learned_potentials": {"cell_angstrom": [10.5, 10.5, 30.0], "elements": "Si O Si Si Si O O Si O O Si O O O O O Si O Si O O O O Si O Si Si O O O O Si O O O Si Si Si O O O Si Si Si Si O Si O O O O O O Si O O Si O O O O O O O O O Si O O Si O O Hf Hf O O O O Hf O Hf O O O O O O O Hf O O O O Hf Hf O O O Hf Hf O O Hf Hf O O O Hf O O O O O O O Hf Hf O Hf O O O O O O O O Hf O Hf O Hf Hf O O Hf O Hf O Hf O Hf Hf O O Lu O Ac O O O O Ac O Ac O O O Ac Ac O Lu O Ac", "tags": "00010100000110000111010101100011010000111011011010101100001101001110101121222121112211121121222212212221221122112221221111221112121121122122111111111111111111111111", "positions_angstrom": [[4.517, 4.554, 6.353], [3.075, 4.313, 7.046], [4.161, 9.939, 6.37], [8.752, 7.549, 14.954], [8.043, 7.101, 6.436], [4.301, 0.79, 10.352], [4.951, 3.144, 5.697], [3.866, 0.668, 8.851], [1.1, 3.578, 8.713], [8.564, 9.489, 8.802], [5.426, 1.963, 6.714], [8.194, 9.862, 11.495], [1.294, 6.31, 15.019], [9.339, 2.092, 8.441], [1.422, 2.11, 6.606], [8.844, 5.83, 5.839], [1.598, 0.598, 7.186], [9.325, 7.599, 13.358], [1.714, 6.264, 13.486], [7.597, 7.556, 10.548], [9.036, 8.365, 6.498], [7.191, 3.304, 11.115], [6.899, 2.22, 7.279], [0.195, 3.875, 12.171], [2.257, 0.732, 8.665], [6.018, 7.258, 10.914], [8.625, 8.749, 10.336], [7.51, 6.721, 7.933], [4.508, 1.939, 8.068], [8.569, 0.456, 6.544], [3.428, 9.309, 16.717], [10.398, 8.33, 12.441], [5.689, 4.797, 7.46], [8.654, 1.603, 12.172], [2.621, 10.382, 6.151], [6.006, 6.187, 8.232], [9.541, 4.578, 6.555], [8.461, 1.982, 7.06], [5.211, 8.629, 10.768], [5.664, 6.114, 9.795], [10.107, 8.263, 10.819], [9.264, 9.726, 7.334], [5.48, 1.922, 13.645], [7.968, 3.095, 12.5], [1.624, 3.633, 7.16], [10.394, 9.946, 12.811], [8.892, 0.154, 12.887], [5.227, 0.574, 5.899], [7.347, 8.252, 14.984], [0.638, 4.596, 6.296], [0.65, 1.062, 16.408], [5.017, 7.252, 7.511], [1.417, 7.835, 12.8], [4.683, 6.8, 13.607], [9.304, 4.631, 8.188], [4.519, 5.859, 5.362], [5.155, 7.275, 5.885], [0.322, 10.137, 7.379], [9.286, 3.886, 13.029], [2.515, 0.655, 13.691], [6.736, 7.377, 5.501], [9.939, 8.236, 15.923], [4.384, 8.617, 5.464], [4.37, 9.854, 8.01], [0.868, 5.312, 12.46], [10.063, 3.625, 10.666], [2.52, 2.284, 13.555], [8.979, 3.137, 6.038], [4.283, 8.394, 13.718], [10.008, 3.449, 9.073], [2.19, 3.074, 14.895], [1.336, 2.738, 12.465], [3.715, 2.943, 23.118], [0.201, 3.953, 19.373], [8.958, 1.532, 22.632], [3.717, 1.57, 24.592], [1.968, 4.06, 22.816], [3.648, 7.898, 20.843], [0.216, 2.946, 23.113], [7.291, 2.684, 20.953], [5.47, 1.378, 20.583], [3.561, 3.558, 17.23], [5.464, 1.532, 22.632], [3.713, 6.83, 24.563], [0.223, 2.636, 20.967], [9.091, 5.188, 18.818], [5.58, 8.096, 18.896], [1.97, 9.317, 22.804], [5.483, 6.64, 20.387], [3.824, 5.429, 20.658], [7.216, 4.391, 24.636], [5.513, 2.625, 19.06], [3.712, 4.388, 24.638], [0.218, 8.2, 23.084], [5.464, 5.538, 24.202], [8.964, 4.058, 22.821], [0.214, 0.115, 20.893], [3.721, 9.626, 24.622], [8.968, 0.276, 24.21], [0.194, 9.163, 19.435], [5.463, 4.058, 22.826], [0.218, 4.391, 24.631], [7.218, 8.197, 23.088], [3.775, 3.937, 19.255], [0.215, 6.83, 24.556], [5.461, 6.785, 22.61], [0.182, 5.402, 20.806], [8.943, 6.511, 20.485], [5.473, 9.315, 22.807], [1.968, 6.79, 22.606], [1.649, 7.72, 18.837], [5.761, 6.606, 12.377], [7.213, 1.572, 24.593], [0.22, 9.628, 24.622], [0.217, 1.572, 24.583], [8.994, 1.268, 20.54], [3.72, 8.198, 23.086], [7.213, 6.831, 24.564], [7.258, 3.898, 19.142], [0.294, 3.956, 17.148], [5.474, 5.137, 18.689], [5.401, 1.54, 15.196], [8.96, 6.787, 22.606], [7.222, 9.627, 24.627], [7.193, 5.427, 20.566], [3.904, 0.203, 20.199], [7.251, 7.936, 20.921], [1.967, 5.538, 24.194], [9.015, 7.879, 18.928], [7.213, 2.944, 23.119], [0.198, 7.905, 20.998], [7.369, 9.137, 19.103], [8.965, 5.538, 24.197], [1.96, 5.022, 19.049], [9.029, 2.584, 19.016], [5.47, 0.276, 24.211], [1.971, 1.534, 22.63], [1.743, 2.713, 16.803], [8.968, 9.315, 22.805], [1.971, 0.276, 24.208], [3.661, 2.659, 20.944], [1.997, 1.18, 20.466], [1.991, 6.503, 20.492], [7.373, 3.415, 17.15], [6.788, 2.998, 13.647], [10.36, 6.033, 16.692], [9.158, 10.435, 18.861], [1.459, 9.555, 15.509], [8.742, 6.015, 15.48], [3.284, 6.045, 13.158], [8.438, 0.263, 14.387], [5.732, 0.693, 12.619], [5.504, 4.178, 16.034], [6.902, 10.21, 17.468], [6.701, 1.166, 10.415], [4.089, 2.681, 13.148], [7.111, 0.16, 20.416], [5.196, 6.259, 14.997], [3.483, 9.677, 11.955], [8.59, 1.32, 16.737], [1.742, 10.321, 18.912], [3.488, 9.021, 18.862], [1.861, 2.496, 18.929], [5.573, 9.526, 15.605]]}, "structure_after_r2SCAN": {"cell_angstrom": [10.5, 10.5, 30.0], "elements": "Si O Si Si Si O O Si O O Si O O O O O Si O Si O O O O Si O Si Si O O O O Si O O O Si Si Si O O O Si Si Si Si O Si O O O O O O Si O O Si O O O O O O O O O Si O O Si O O Hf Hf O O O O Hf O Hf O O O O O O O Hf O O O O Hf Hf O O O Hf Hf O O Hf Hf O O O Hf O O O O O O O Hf Hf O Hf O O O O O O O O Hf O Hf O Hf Hf O O Hf O Hf O Hf O Hf Hf O O Lu O Ac O O O O Ac O Ac O O O Ac Ac O Lu O Ac", "tags": "00010100000110000111010101100011010000111011011010101100001101001110101121222121112211121121222212212221221122112221221111221112121121122122111111111111111111111111", "positions_angstrom": [[4.517, 4.554, 6.353], [3.075, 4.313, 7.046], [4.161, 9.939, 6.37], [9.018, 7.406, 14.978], [8.043, 7.101, 6.436], [4.287, 0.75, 10.343], [4.951, 3.144, 5.697], [3.866, 0.668, 8.851], [1.1, 3.578, 8.713], [8.564, 9.489, 8.802], [5.426, 1.963, 6.714], [8.21, 9.76, 11.484], [1.595, 6.318, 14.97], [9.339, 2.092, 8.441], [1.422, 2.11, 6.606], [8.844, 5.83, 5.839], [1.598, 0.598, 7.186], [9.448, 7.475, 13.329], [1.851, 6.241, 13.408], [7.758, 7.427, 10.501], [9.036, 8.365, 6.498], [7.341, 3.2, 10.885], [6.899, 2.22, 7.279], [0.224, 3.859, 12.146], [2.257, 0.732, 8.665], [6.16, 7.287, 10.876], [8.706, 8.688, 10.332], [7.51, 6.721, 7.933], [4.508, 1.939, 8.068], [8.569, 0.456, 6.544], [3.992, 9.183, 16.613], [10.471, 8.301, 12.445], [5.689, 4.797, 7.46], [8.71, 1.534, 12.107], [2.621, 10.382, 6.151], [6.006, 6.187, 8.232], [9.541, 4.578, 6.555], [8.461, 1.982, 7.06], [5.481, 8.719, 10.654], [5.684, 6.146, 9.788], [10.206, 8.264, 10.798], [9.264, 9.726, 7.334], [5.444, 1.96, 13.451], [8.014, 3.046, 12.331], [1.624, 3.633, 7.16], [10.398, 9.908, 12.802], [8.898, 0.095, 12.834], [5.227, 0.574, 5.899], [7.562, 7.989, 15.074], [0.638, 4.596, 6.296], [1.176, 0.879, 16.243], [5.017, 7.252, 7.511], [1.502, 7.828, 12.755], [4.752, 6.757, 13.546], [9.304, 4.631, 8.188], [4.519, 5.859, 5.362], [5.155, 7.275, 5.885], [0.322, 10.137, 7.379], [9.295, 3.834, 12.963], [2.599, 0.587, 13.467], [6.736, 7.377, 5.501], [10.225, 8.165, 15.84], [4.384, 8.617, 5.464], [4.37, 9.854, 8.01], [0.927, 5.274, 12.47], [10.084, 3.689, 10.636], [2.576, 2.216, 13.327], [8.979, 3.137, 6.038], [4.342, 8.348, 13.754], [10.008, 3.449, 9.073], [2.338, 3.047, 14.664], [1.319, 2.67, 12.326], [4.204, 2.612, 22.924], [0.696, 3.655, 19.215], [9.447, 1.201, 22.439], [4.206, 1.239, 24.399], [2.457, 3.73, 22.622], [4.113, 7.592, 20.657], [0.705, 2.615, 22.92], [7.768, 2.352, 20.776], [5.95, 1.062, 20.386], [4.015, 3.394, 17.054], [5.952, 1.201, 22.438], [4.202, 6.499, 24.37], [0.727, 2.313, 20.786], [9.558, 4.894, 18.665], [6.068, 7.784, 18.733], [2.459, 8.986, 22.61], [5.983, 6.322, 20.195], [4.323, 5.127, 20.48], [7.704, 4.06, 24.443], [5.982, 2.336, 18.886], [4.201, 4.057, 24.445], [0.707, 7.869, 22.891], [5.952, 5.208, 24.008], [9.453, 3.726, 22.628], [0.7, -0.201, 20.714], [4.21, 9.295, 24.429], [9.457, -0.055, 24.016], [0.677, 8.864, 19.25], [5.952, 3.727, 22.633], [0.706, 4.06, 24.437], [7.707, 7.866, 22.895], [4.262, 3.641, 19.075], [0.704, 6.499, 24.362], [5.95, 6.454, 22.416], [0.656, 5.098, 20.636], [9.416, 6.219, 20.301], [5.962, 8.984, 22.614], [2.456, 6.459, 22.412], [2.1, 7.402, 18.596], [5.873, 6.69, 12.338], [7.702, 1.241, 24.4], [0.708, 9.297, 24.429], [0.706, 1.24, 24.39], [9.469, 0.935, 20.365], [4.208, 7.867, 22.892], [7.702, 6.5, 24.371], [7.735, 3.583, 18.989], [0.768, 3.787, 17.023], [5.985, 4.856, 18.536], [5.316, 1.694, 15.016], [9.448, 6.456, 22.413], [7.711, 9.296, 24.434], [7.685, 5.114, 20.419], [4.384, -0.096, 20.004], [7.778, 7.634, 20.716], [2.456, 5.208, 24.001], [9.524, 7.54, 18.672], [7.702, 2.613, 22.926], [0.689, 7.595, 20.8], [7.838, 8.845, 18.839], [9.454, 5.207, 24.003], [2.45, 4.723, 18.92], [9.52, 2.284, 18.878], [5.959, -0.055, 24.018], [2.46, 1.203, 22.437], [2.218, 2.568, 16.583], [9.457, 8.984, 22.611], [2.46, -0.055, 24.015], [4.136, 2.345, 20.759], [2.474, 0.887, 20.256], [2.476, 6.209, 20.302], [7.874, 3.126, 17.02], [6.768, 3.017, 13.4], [10.675, 5.922, 16.769], [9.642, 10.119, 18.697], [1.986, 9.256, 15.467], [9.088, 5.868, 15.504], [3.38, 6.091, 12.902], [8.342, 0.179, 14.298], [5.79, 0.625, 12.583], [6.02, 4.136, 15.926], [7.354, 10.013, 17.32], [6.716, 0.998, 10.37], [4.09, 2.629, 12.786], [7.579, -0.16, 20.202], [5.215, 6.061, 14.861], [3.542, 9.525, 11.887], [9.176, 1.104, 16.638], [2.215, 10.014, 18.72], [3.999, 8.727, 18.68], [2.338, 2.212, 18.728], [6.001, 9.669, 15.34]]}, "run_times": ["melt and quench of 2 cells with the learned potential PET-MAD, 64 runs (164 atoms): 3,224 to 7,169 s each on 4 vCPUs (AMD EPYC, Intel Xeon).", "r²SCAN relaxation, 128 runs (164 atoms): 343 to 2,541 s each on 16 vCPUs (AMD EPYC, Intel Xeon).", "HSE06 single point, 4 runs (164 atoms): 760 to 2,092 s each on 16 vCPUs (AMD EPYC, Intel Xeon)."]}